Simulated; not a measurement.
{"formula": "Ag2InGaTe4", "space_group": "I-4", "property": "point defect", "of": {"defect": "V on Ga's site"}, "method": {"name": "HSE06 supercell at one k-point, with the atoms held where r²SCAN+rVV10 left them after a search in PBEsol, and corrected for its size", "program": "VASP 6.6.1, with our DFT code for the band gap and the permittivities, and pydefect 0.10.1 for the correction", "known_error": "Twelve levels of V to Ni in five semiconductors, none an oxide or halide, lay 0.2 eV too near the valence band on average and up to 0.75."}, "notes": ["Charges from +2 to −2 were calculated, in a supercell of 48 atoms whose images lie 11.9 Å apart. There, at one mean-value k-point, away from Γ, VASP relaxed 27 defect structures with PBEsol, and then, with r²SCAN+rVV10, the best at each charge that the defect held. A relaxation stops, often at its first step in the second functional, once it is predicted to gain under 4 meV more in the first or 8 meV in the second, and that gain is counted. One that runs out of steps may have up to 50 meV left. The size correction (after Kumagai and Oba) uses a static permittivity of 11.9 to 12.5 by axis.", "Where V has a partly filled d or f shell, its levels are less sure, since its structures and spins come from semilocal functionals, and a hybrid too can misplace such a shell.", "Only the nearest neighbours are listed, so longer bonds may be left out.", "The remaining notes are on the crystal's structure and ground state.", "r²SCAN+rVV10 puts Cu's and Ag's filled d levels too high, so such a compound's gap is typically 0.6 to 1.1 eV too narrow, and can close.", "With spin–orbit coupling a gap in r²SCAN+rVV10 is usually too narrow, so it needn't be nearer the real one than the gap without."], "values": {"host_band_gap_eV": 1.13, "stable_charges": [0, -1], "transition_levels": [{"charges": "0/-1", "above_valence_band_eV": 0.93, "below_conduction_band_eV": 0.2}]}, "structure": {"cell": {"a": 6.398, "c": 12.418}, "sites": [["Ag", "2a", 0, 0, 0], ["Ag", "2c", 0, 0.5, 0.25], ["In", "2b", 0, 0, 0.5], ["Ga", "2d", 0, 0.5, 0.75], ["Te", "8g", 0.2373, 0.2573, 0.8697]], "relaxed_in": "r²SCAN+rVV10", "starting_structure": "a calculated one from the Materials Project"}, "ground_state": {"method": "r²SCAN+rVV10", "program": "our DFT code", "energy_above_hull_meV_per_atom": 2, "magnetic_order": "none"}, "notes_on_the_results": {"notes": ["VASP then ran HSE06 on four of the defect's structures and on the perfect cell, with the atoms held. Those are the states that were stable in r²SCAN or might become so, with any other spin that lay lowest in PBEsol but that neither of the two could hold, and the hybrid hasn't tested any other charge. The valence-band top is the perfect cell's highest level, moved by r²SCAN's step from its k-point to the true top, and the gap of 1.1 eV is HSE06's by our DFT code. These values leave out spin–orbit coupling, which narrows the ground state's gap by 0.19 eV.", "As the Fermi level rises through the gap, the defect's charge goes from 0 to −1. (0/−1) lies 0.93 eV above the valence-band top and 0.20 eV below the conduction-band bottom. No positive state was found to be stable in the gap (though the crossing (+1/0) lies only 0.31 eV inside the valence band).", "Counting from the valence-band top, the study from r²SCAN+rVV10's energies, in the same gap, has (0/−1) at 1.10 eV.", "At a charge of 0, with two unpaired electrons and 87% of the atoms' spin on one V, it has 4 Te at 2.64 Å, where Ga had 4 Te at 2.63 Å. At a charge of −1, with three unpaired electrons and 91% of the atoms' spin on one V, it has 4 Te at 2.68 Å, where Ga had 4 Te at 2.63 Å.", "In HSE06 some of the charge is in a band at a charge of −2, so that state is left out."]}, "run_times": {"this_property": ["Our DFT code, r²SCAN single point, 2 runs (8 atoms): 10 s (36 k-points) and 18 s (144 k-points) on 4 vCPUs (AMD EPYC).", "Our DFT code, r²SCAN single point with band energies, 3 runs (8 atoms): from 9 s (75 k-points, bands at 4 k-points) to 27 s (5×5×5 k-mesh, bands at 80 k-points) on 4 vCPUs (AMD EPYC), summing to 49 s.", "Our DFT code, HSE06 single point, 2 runs (8 atoms, 75 k-points): 35 to 38 s each on 16 vCPUs (AMD EPYC).", "Our DFT code, r²SCAN DFPT Γ-point phonons, permittivity and Born charges with their ground state (8 atoms, 144 k-points, further k-points of its own for the field's response): 1.9 min on 16 vCPUs (AMD EPYC).", "pydefect, finite-size charge corrections, 28 runs: 2 to 4 s each on 4 vCPUs (AMD EPYC), summing to 81 s.", "Its runs, timed or not, include those on the perfect crystal, and the semilocal search for the defect's structures."]}}